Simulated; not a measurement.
{"formula": "CsPbAs", "space_group": "R3m", "property": "relaxed structure and formation energy", "method": {"name": "r²SCAN+rVV10", "program": "our DFT code"}, "notes": ["A learned potential took the relaxation's first steps, and DFT finished it. No distortion of lower symmetry was looked for, except any that an order of spins or orbitals brings, so the crystal may be unstable against one.", "The values with spin–orbit coupling rest on a further run, with no atom moved. All the others leave it out. In our tests on six compounds, our DFT code and VASP differed by 0.01 eV per atom on average in the coupling's effect on the formation energy.", "The hull is built from a list of measured and predicted phases of these elements, in the same method. Most of those were relaxed by a learned potential and then loosely by DFT, which in a few left the potential's cell as it was.", "Without spin–orbit coupling, which lowers free atoms of Tl, Pb, Bi and Po, the cohesive energy is too high.", "The formation energy is relative to bcc Cs, fcc Pb and grey As.", "Its two gaps alone don't show whether spin–orbit coupling has inverted the bands.", "Without spin–orbit coupling, the gap in r²SCAN+rVV10 of a compound of Pb, Bi or Po can be far wider than the real one, as it is in PbTe and Bi₂Te₃.", "With spin–orbit coupling a gap in r²SCAN+rVV10 is usually too narrow, unless the bands are inverted, so it needn't be nearer the real one than the gap without."], "caution": "Some of these results are doubtful; see the notes after them.", "values": {"formation_energy_eV_per_atom": -0.479, "energy_above_hull_meV_per_atom": 17, "cohesive_energy_eV_per_atom": 2.79, "band_gap_eV": 0.65, "gap_is_direct": false, "least_direct_gap_eV": 0.82, "density_g_per_cm3": 6.22, "volume_Å3_per_atom": 36.95, "magnetic_order": "none", "formation_energy_with_spin_orbit_eV_per_atom": -0.463, "band_gap_with_spin_orbit_eV": 0.4, "least_direct_gap_with_spin_orbit_eV": 0.48, "dimensions_of_bonding": 3, "is_polar": true, "nearest_neighbours_Å": {"Pb–As": 2.83, "Cs–As": 3.48}, "neighbours": {"Cs": "3 As at 3.48 Å [CsAs₃, with angles of 77°; 1 more As at 4.38 Å]", "Pb": "3 As at 2.83 Å [PbAs₃ trigonal pyramid]", "As": "3 Pb at 2.83 Å and 3 Cs at 3.48 Å"}, "shortest_distances_of_other_pairs_Å": {"Cs–Pb": 3.95}, "lowest_mixture_of_other_formulas": [{"formula": "Cs2As3", "space_group": "Fmmm", "share_of_atoms": 0.556, "formation_energy_eV_per_atom": -0.591, "structure_is_from": "the Materials Project"}, {"formula": "CsPb4", "space_group": "I4/mmm", "share_of_atoms": 0.238, "formation_energy_eV_per_atom": -0.203, "structure_is_from": "Alexandria"}, {"formula": "Cs4Pb9", "space_group": "P2_1/c", "share_of_atoms": 0.206, "formation_energy_eV_per_atom": -0.307, "structure_is_from": "the Materials Project"}], "energy_above_that_mixture_meV_per_atom": -39}, "structure": {"cell": {"a": 4.341, "c": 20.375}, "sites": [["Cs", "3a", 0, 0, 0], ["Pb", "3a", 0, 0, 0.4832], ["As", "3a", 0, 0, 0.2148]], "relaxed_in": "r²SCAN+rVV10", "before_relaxation": {"source": "a calculated one from the Alexandria database", "space_group": "R3m", "cell": {"a": 4.447, "c": 20.619}, "sites": [["Cs", "3a", 0, 0, 0], ["Pb", "3a", 0, 0, 0.4864], ["As", "3a", 0, 0, 0.2172]]}}, "notes_on_the_results": {"notes": ["With a gap as narrow as this crystal's, r²SCAN+rVV10 can put the wrong valley lowest, as it does in Ge.", "Through its 3 As, Pb shares corners with 6 Pb (Pb–As–Pb 100°). That count leaves out Cs.", "The strongest bonds, judged by their lengths, form a three-dimensional network only if contacts that aren't among the listed neighbours are counted too, of which the shortest is Cs–Pb at 3.95 Å.", "The crystal lies 17 meV per atom above another structure of this formula, one built by analogy with a form of CsPbSb, in space group C2/m. That structure has a formation energy of −0.496 eV per atom and 36.5 Å³ per atom, and is listed with 6 atoms in its primitive cell. On its own mesh of k-points, that structure's gap is 0.2 eV in r²SCAN+rVV10 (a full calculation, which looks between those k-points, may find it up to 1 eV narrower, or closed).", "The relaxed crystal is itself among the listed phases, one from Alexandria.", "No moments survive from a start with parallel spins.", "The band gap is indirect, from a point near k = (0.05, 0.05, 1.5) to the zone-boundary point k = (0, 0, 1.5). At their nearest, the two edges' k-points lie 0.15 Å⁻¹ apart. The least direct gap lies at a point near k = (0.03, 0.03, 1.5). Here k is in the reciprocal axes of the conventional cell."], "on_the_method": {"known_error": "On compounds with a large volume per atom in our tests, it missed measured formation enthalpies by 0.06 eV per atom and volumes by 1.7% on average. Its competing phases and elements may have used any of our builds. Put on one zero, their energies agreed within 0.13 meV per atom in nine of ten, but about one magnetic run in fifty ended in another state."}}, "run_times": {"relaxation_and_ground_state": ["The learned potential PET-MAD, first guess at the structure, which DFT may not use (3 atoms): 12 s on 4 vCPUs (Intel Xeon).", "Our DFT code, r²SCAN+rVV10 single point, 2 runs (3 atoms, 108 k-points): 9 s (spin-polarised) and 11 s on 4 vCPUs (Intel Xeon).", "Our DFT code, r²SCAN+rVV10 relaxation, 2 runs (3 atoms): 12 s (196 k-points, 6 steps) and 12 s (392 k-points, 5 steps) on 4 vCPUs (Intel Xeon).", "Our DFT code, r²SCAN+rVV10 single point with band energies, 4 runs (3 atoms, 196 k-points): from 9 s (bands at 48 k-points) to 14 s (bands at 151 k-points) on 4 vCPUs (Intel Xeon), summing to 48 s.", "Our DFT code, r²SCAN+rVV10+SOC single point with band energies (3 atoms, 108 k-points, bands at 11 k-points): 10 s on 4 vCPUs (Intel Xeon).", "Our DFT code, r²SCAN+rVV10+SOC single point with band energies (3 atoms, 108 k-points, with a search for the band edges over many further k-points): 8 s on 16 vCPUs (Intel Xeon).", "Together these used 9.7 vCPU-minutes."]}}